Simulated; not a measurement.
{"formula": "La4PdGa", "space_group": "C2/c", "property": "Bader charges", "method": {"name": "r²SCAN, with Bader's analysis of the density", "program": "our DFT code", "known_error": "In our tests on over 100 crystals, our DFT code's and VASP's mean charges of an element differed by 0.01 e in the median, and by about 0.3 e at most, in perchlorates, where our DFT code's match a calculation with all the electrons."}, "notes": ["Sites are numbered by element in the order of the structure's list, and are given only where an element's atoms differ by 0.05 e or more.", "A Bader charge is not an oxidation state: in a salt it's usually smaller, and in an alloy it also counts how the atoms share the space.", "Our own script averages the atoms' charges, and gives any maximum of the density on a bond between two like atoms of a non-metal or metalloid to those atoms.", "Electrons between the atoms, as in an electride, count as an atom's unless the density has a maximum there."], "values": {"mean_charges_e": {"La": 0.76, "Pd": -1.38, "Ga": -1.66}, "charges_of_unlike_sites_e": {"La1": 0.63, "La2": 0.89}, "mean_basin_volumes_Å3": {"La": 29.2, "Pd": 26.4, "Ga": 32.6}}, "structure": {"cell": {"a": 8.928, "b": 14.421, "c": 6.107, "beta": 116.69}, "sites": [["La", "8f", 0.1204, 0.1956, 0.0791], ["La", "8f", 0.2066, 0.4271, 0.3303], ["Pd", "4e", 0, 0.9979, 0.25], ["Ga", "4e", 0, 0.6184, 0.25]], "relaxed_in": "r²SCAN", "starting_structure": "a calculated one from the Alexandria database"}, "ground_state": {"method": "r²SCAN", "program": "our DFT code", "energy_above_hull_meV_per_atom": 58, "magnetic_order": "none"}, "run_times": {"this_property": ["Our DFT code, r²SCAN single point with Bader charges (12 atoms, 288 k-points): 26 s on 16 vCPUs (AMD EPYC)."]}}